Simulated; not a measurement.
{"material": "amorphous SiO₂/largely crystalline HfO₂ with an oxide layer of 75% W and 25% Na", "family": "dipole layers between amorphous silica and largely crystalline hafnia", "design": {"dopant": "W", "codopant": "Na", "share": 25}, "added_cations_1e14_per_cm2": {"Na": 1.81, "W": 5.44}, "method": "Learned potentials made this structure. NEP89 quenched the two films, and PET-MAD relaxed them, and then, with every mass set to 25 u, melted the middle of the stack at 5000 K, held it at 3200 K for 4.5 ps, cooled it to 1400 K in 9 ps and then to 100 K, and relaxed it. r²SCAN at 500 eV (PAW, Γ point, dipole correction) then relaxed it for up to 12 steps, towards 0.12 eV/Å. Atoms tagged 0 stayed where the potentials put them, and those tagged 2 moved as one body. The undoped stacks' and crystalline oxides' values were calculated beforehand in the DFT code, with the same PAW files. A threshold shift is the vacuum step of a blank, which is the same stack with a layer of HfO₂, less this stack's.", "check_against_measurements": "This method missed its check: for six elements, differences between mean shifts were 0.32 V off, where 0.25 was allowed and predicting no change gives 0.44. That supports a large change's direction, and not its size. The other quantities are unchecked. No measured shift was compared for Na. No measured shift was compared for W.", "limits": "There is no silicon channel, gate metal or fixed charge, and the layer was put at the interface by hand. The potentials have no explicit long-range electrostatics. PET-MAD's energies favour large dipoles more than r²SCAN's do, so it probably exaggerates differences between layers. The slab's free faces can set its gap. The melt's height is fixed by an assumed volume for each oxide, which the added thickness mostly repeats.", "note": "This is one small glass. Its step scatters from glass to glass by 0.6 to 1.2 V, depending on the layer, so only the mean of many is a prediction. A state's shares are as the DFT code divides it among the atoms, and another division would give other shares.", "zero_of_the_shifts": "The blank only adds HfO₂ to HfO₂, which should shift nothing, yet its vacuum step lies 0.26 ± 0.05 V from that of the stack with no layer, for an unknown cause. So the zero of these shifts is unsure by about that much, and those from the blank were mostly more negative than the measured ones.", "threshold_shift_of_all_cells_V": {"mean": -0.614, "standard_error": 0.08, "cells": 126, "mean_from_the_stack_with_no_layer": -0.355}, "r2SCAN": {"vacuum_step_hafnia_less_silica_eV": -1.123, "slab_gap_eV": 3.474, "highest_filled_state_shares": {"O": 0.95, "Si": 0.0, "Hf": 0.05, "Na": 0.0, "W": 0.0}, "lowest_empty_state_shares": {"O": 0.38, "Si": 0.0, "Hf": 0.04, "Na": 0.0, "W": 0.58}, "threshold_shift_V": -0.402, "largest_force_left_eV_per_angstrom": 0.84, "dopants": {"Na": {"effective_coordination_number": 4.28, "oxygen_bond_angstrom": 2.495, "share_of_its_oxygens_on_Si": 0.22, "share_of_its_oxygens_on_Hf": 0.22}, "W": {"effective_coordination_number": 4.13, "oxygen_bond_angstrom": 1.813, "share_of_its_oxygens_on_Si": 0.09, "share_of_its_oxygens_on_Hf": 0.39}}, "Si_O_Si_bridges": 47, "oxygens_on_one_Si": 2, "O_O_bonds": 0}, "structure_from_the_learned_potentials": {"cell_angstrom": [10.5, 10.5, 30.0], "elements": "O Si Si O O O Si O O O O Si O Si Si O Si Si O O O Si Si O O O O O O O O O Si O O O Si Si O O O Si O O O O Si O Si O Si O O O O Si O O Si Si O O Si Si O O Si O Si O O O Hf O O Hf O O Hf O O O Hf Hf Hf O O Hf O O Hf O O Hf O O O Hf O O O O O O Hf Hf O O O O O O O O O O O Hf Hf O O O O O O Hf Hf O O Hf O O Hf Hf Hf O O O O Hf O Hf Hf Hf Na W O O W O W O O O O O O W O O O O O W Na O O O O O W", "tags": "110111100111101011111011101101111001010000000011000001100111110010010000122122112221122122111222111111122111211212221221112122122211222221111221111111111111111111111111111", "positions_angstrom": [[1.426, 2.525, 9.595], [1.797, 7.99, 9.243], [0.545, 3.571, 8.775], [0.371, 2.432, 12.121], [10.351, 4.551, 10.0], [8.079, 2.476, 11.772], [4.639, 2.518, 11.414], [4.433, 6.752, 5.188], [5.133, 9.379, 5.684], [8.973, 0.435, 12.893], [4.866, 5.497, 9.428], [9.381, 5.626, 10.791], [10.386, 7.719, 15.051], [8.955, 9.348, 6.824], [5.018, 10.191, 12.066], [5.259, 4.156, 5.244], [10.232, 8.226, 11.222], [7.583, 0.003, 13.65], [0.883, 8.981, 12.11], [5.103, 1.961, 9.923], [8.27, 4.972, 11.819], [8.358, 6.497, 8.078], [2.31, 9.613, 11.606], [5.707, 3.666, 11.847], [3.096, 3.039, 11.488], [4.256, 7.725, 7.625], [8.658, 6.494, 9.644], [9.831, 6.795, 11.906], [6.817, 6.023, 8.002], [4.784, 1.257, 12.414], [9.033, 9.154, 10.614], [6.436, 9.814, 12.736], [5.761, 0.547, 9.399], [9.848, 2.943, 7.8], [9.446, 10.3, 8.038], [3.657, 9.386, 12.501], [4.066, 5.213, 5.622], [1.716, 2.217, 11.173], [5.896, 3.523, 7.654], [5.955, 1.586, 5.729], [10.474, 4.151, 5.511], [6.244, 3.152, 6.108], [1.408, 8.662, 7.861], [2.59, 8.597, 5.621], [10.284, 9.016, 5.899], [8.441, 7.936, 7.398], [7.25, 3.788, 11.36], [9.753, 1.051, 10.375], [6.064, 0.06, 6.342], [7.864, 3.404, 5.922], [1.165, 8.214, 6.328], [2.559, 4.74, 5.174], [1.379, 4.453, 7.677], [7.375, 0.475, 9.525], [2.11, 0.681, 11.388], [1.242, 4.994, 6.126], [0.971, 6.608, 6.157], [2.514, 6.557, 9.19], [9.45, 1.627, 11.87], [8.895, 10.44, 9.584], [5.186, 9.96, 10.458], [7.152, 4.046, 9.763], [9.262, 3.897, 6.586], [3.867, 6.323, 8.415], [2.636, 8.995, 10.149], [5.434, 0.229, 7.842], [4.122, 8.143, 6.027], [0.403, 7.642, 9.892], [6.134, 4.733, 8.715], [9.126, 5.378, 7.228], [7.634, 10.082, 6.185], [3.843, 5.244, 7.221], [3.836, 2.335, 19.444], [5.616, 7.664, 23.009], [5.614, 10.387, 22.816], [0.44, 2.298, 19.388], [9.115, 7.664, 23.008], [7.367, 5.178, 24.77], [0.211, 7.404, 19.305], [7.447, 3.714, 20.668], [9.118, 10.387, 22.816], [0.364, 2.737, 24.82], [9.115, 3.885, 24.397], [9.126, 4.877, 20.709], [7.296, 2.291, 19.173], [3.864, 5.178, 24.771], [9.113, 2.413, 23.008], [4.007, 7.537, 19.455], [3.864, 7.986, 24.822], [7.365, 2.736, 24.826], [9.126, 10.21, 20.654], [0.365, 0.998, 21.169], [8.984, 6.284, 19.298], [9.116, 9.134, 24.399], [0.366, 7.986, 24.822], [0.366, 10.428, 24.773], [9.696, 9.977, 16.743], [2.154, 4.962, 20.658], [5.626, 6.316, 19.191], [3.186, 3.872, 15.291], [7.322, 6.245, 21.171], [7.347, 8.97, 20.983], [0.347, 6.258, 21.112], [0.364, 5.178, 24.771], [2.116, 3.884, 24.397], [7.389, 7.556, 19.481], [3.86, 3.785, 20.971], [6.87, 4.084, 14.404], [7.365, 10.427, 24.773], [2.062, 1.004, 19.221], [8.521, 4.665, 16.336], [9.117, 5.138, 22.813], [5.514, 3.461, 19.112], [2.116, 10.387, 22.816], [5.616, 5.138, 22.814], [5.616, 2.413, 23.01], [7.344, 1.009, 21.098], [5.616, 3.884, 24.397], [7.365, 6.549, 23.297], [2.228, 6.595, 19.333], [0.619, 8.98, 20.572], [0.362, 3.735, 20.842], [2.116, 2.412, 23.008], [7.295, 2.524, 17.141], [3.865, 2.737, 24.823], [3.865, 1.298, 23.299], [5.622, 4.861, 20.663], [7.366, 7.986, 24.824], [2.114, 5.138, 22.814], [2.116, 9.134, 24.398], [5.638, 0.93, 19.171], [3.942, 6.287, 21.168], [0.364, 6.548, 23.296], [5.616, 9.134, 24.399], [0.364, 1.298, 23.298], [2.115, 7.664, 23.006], [3.865, 10.428, 24.774], [9.071, 8.786, 19.209], [2.207, 3.561, 19.122], [2.128, 10.25, 20.761], [7.783, 7.697, 17.248], [7.364, 1.298, 23.299], [3.865, 6.549, 23.296], [5.7, 10.157, 20.748], [8.949, 5.815, 14.118], [7.633, 2.837, 15.338], [1.814, 9.823, 15.303], [6.962, 10.389, 17.276], [4.87, 10.146, 17.484], [3.901, 1.081, 21.133], [1.302, 8.279, 15.901], [9.29, 3.721, 18.804], [0.479, 4.714, 15.322], [0.468, 2.679, 17.247], [3.824, 9.034, 20.785], [5.741, 8.88, 18.998], [3.513, 9.007, 17.998], [10.08, 4.282, 17.098], [0.381, 5.685, 17.784], [2.562, 6.893, 15.565], [2.154, 5.318, 13.108], [4.982, 9.65, 15.852], [9.132, 1.181, 19.255], [8.14, 9.284, 16.514], [2.166, 1.59, 15.966], [7.001, 1.239, 14.524], [0.968, 8.336, 17.654], [3.981, 1.219, 17.388], [9.287, 2.656, 14.841], [7.919, 9.27, 14.68], [2.16, 5.184, 14.813]]}, "structure_after_r2SCAN": {"cell_angstrom": [10.5, 10.5, 30.0], "elements": "O Si Si O O O Si O O O O Si O Si Si O Si Si O O O Si Si O O O O O O O O O Si O O O Si Si O O O Si O O O O Si O Si O Si O O O O Si O O Si Si O O Si Si O O Si O Si O O O Hf O O Hf O O Hf O O O Hf Hf Hf O O Hf O O Hf O O Hf O O O Hf O O O O O O Hf Hf O O O O O O O O O O O Hf Hf O O O O O O Hf Hf O O Hf O O Hf Hf Hf O O O O Hf O Hf Hf Hf Na W O O W O W O O O O O O W O O O O O W Na O O O O O W", "tags": "110111100111101011111011101101111001010000000011000001100111110010010000122122112221122122111222111111122111211212221221112122122211222221111221111111111111111111111111111", "positions_angstrom": [[1.478, 2.548, 9.568], [1.812, 7.987, 9.237], [0.545, 3.571, 8.775], [0.437, 2.434, 12.065], [10.361, 4.553, 9.995], [8.142, 2.476, 11.737], [4.687, 2.514, 11.43], [4.433, 6.752, 5.188], [5.133, 9.379, 5.684], [9.055, 0.398, 12.788], [4.868, 5.497, 9.425], [9.404, 5.641, 10.787], [10.388, 7.836, 15.146], [8.955, 9.348, 6.824], [5.077, 10.182, 12.082], [5.259, 4.156, 5.244], [10.252, 8.246, 11.218], [7.721, -0.042, 13.628], [0.925, 8.988, 12.096], [5.123, 1.954, 9.935], [8.299, 4.977, 11.808], [8.358, 6.497, 8.078], [2.362, 9.605, 11.587], [5.766, 3.649, 11.877], [3.145, 3.026, 11.501], [4.256, 7.725, 7.625], [8.67, 6.498, 9.641], [9.846, 6.816, 11.901], [6.817, 6.023, 8.002], [4.832, 1.249, 12.429], [9.054, 9.17, 10.598], [6.484, 9.822, 12.788], [5.786, 0.548, 9.399], [9.848, 2.943, 7.8], [9.446, 10.3, 8.038], [3.707, 9.38, 12.491], [4.066, 5.213, 5.622], [1.777, 2.211, 11.136], [5.896, 3.523, 7.654], [5.955, 1.586, 5.729], [10.474, 4.151, 5.511], [6.244, 3.152, 6.108], [1.408, 8.662, 7.861], [2.59, 8.597, 5.621], [10.284, 9.016, 5.899], [8.441, 7.936, 7.398], [7.294, 3.783, 11.352], [9.8, 1.074, 10.321], [6.064, 0.06, 6.342], [7.864, 3.404, 5.922], [1.165, 8.214, 6.328], [2.559, 4.74, 5.174], [1.379, 4.453, 7.677], [7.399, 0.512, 9.513], [2.169, 0.669, 11.328], [1.242, 4.994, 6.126], [0.971, 6.608, 6.157], [2.502, 6.543, 9.169], [9.519, 1.634, 11.829], [8.911, 10.458, 9.576], [5.256, 9.953, 10.475], [7.154, 4.046, 9.76], [9.262, 3.897, 6.586], [3.867, 6.323, 8.415], [2.687, 8.968, 10.138], [5.434, 0.229, 7.842], [4.122, 8.143, 6.027], [0.42, 7.657, 9.894], [6.134, 4.733, 8.715], [9.126, 5.378, 7.228], [7.634, 10.082, 6.185], [3.843, 5.244, 7.221], [4.75, 2.356, 19.309], [6.549, 7.652, 22.86], [6.548, 10.375, 22.667], [1.351, 2.308, 19.25], [10.049, 7.651, 22.859], [8.301, 5.165, 24.622], [1.127, 7.393, 19.121], [8.361, 3.713, 20.611], [10.051, 10.375, 22.667], [1.298, 2.725, 24.672], [10.049, 3.872, 24.248], [10.032, 4.879, 20.575], [8.228, 2.267, 19.137], [4.798, 5.166, 24.622], [10.047, 2.401, 22.859], [4.91, 7.55, 19.397], [4.798, 7.974, 24.674], [8.298, 2.724, 24.677], [10.084, 10.173, 20.484], [1.31, 0.983, 21.014], [9.899, 6.277, 19.156], [10.05, 9.122, 24.25], [1.299, 7.974, 24.673], [1.3, 10.416, 24.624], [10.453, 9.903, 16.462], [3.062, 4.965, 20.506], [6.515, 6.31, 19.092], [3.812, 4.471, 14.777], [8.248, 6.244, 21.026], [8.284, 8.968, 20.81], [1.273, 6.264, 20.945], [1.298, 5.166, 24.622], [3.049, 3.872, 24.248], [8.288, 7.537, 19.331], [4.765, 3.784, 20.831], [7.337, 4.045, 14.512], [8.299, 10.414, 24.624], [2.975, 1.059, 19.092], [9.19, 4.492, 16.271], [10.05, 5.125, 22.664], [6.459, 3.444, 19.019], [3.05, 10.374, 22.667], [6.549, 5.126, 22.666], [6.549, 2.401, 22.861], [8.273, 1.002, 20.953], [6.549, 3.872, 24.249], [8.298, 6.537, 23.148], [3.132, 6.592, 19.147], [1.551, 8.987, 20.368], [1.275, 3.736, 20.698], [3.049, 2.4, 22.859], [8.095, 2.327, 17.109], [4.799, 2.725, 24.674], [4.798, 1.285, 23.15], [6.544, 4.85, 20.537], [8.299, 7.974, 24.676], [3.048, 5.126, 22.665], [3.049, 9.122, 24.249], [6.574, 0.887, 19.026], [4.828, 6.271, 21.027], [1.298, 6.536, 23.147], [6.55, 9.122, 24.25], [1.297, 1.286, 23.149], [3.048, 7.652, 22.857], [4.799, 10.416, 24.625], [9.984, 8.762, 19.009], [3.12, 3.591, 18.969], [3.092, 10.234, 20.581], [8.49, 7.566, 17.123], [8.298, 1.286, 23.15], [4.798, 6.537, 23.148], [6.62, 10.127, 20.613], [8.963, 5.799, 14.15], [8.165, 2.733, 15.309], [2.158, 10.035, 15.026], [7.706, 10.142, 16.976], [5.657, 10.17, 17.413], [4.832, 1.065, 20.967], [1.454, 8.62, 15.731], [10.131, 3.697, 18.699], [0.973, 4.646, 15.067], [1.307, 2.72, 17.079], [4.781, 8.982, 20.805], [6.598, 8.842, 18.862], [4.262, 9.282, 18.257], [10.824, 4.262, 16.937], [1.164, 5.695, 17.535], [2.586, 7.239, 15.057], [2.27, 5.57, 12.683], [5.471, 9.545, 15.823], [10.072, 1.146, 19.113], [8.902, 9.046, 16.227], [3.031, 1.677, 15.77], [7.285, 1.205, 14.565], [1.84, 8.416, 17.458], [4.897, 1.313, 17.263], [9.714, 2.485, 14.588], [8.195, 9.162, 14.512], [2.451, 5.486, 14.385]]}, "run_times": ["melt and quench of 2 cells with the learned potential PET-MAD, 64 runs (171 atoms): 2,325 to 6,696 s each on 4 vCPUs (AMD EPYC, Intel Xeon).", "r²SCAN relaxation, 127 runs (171 atoms): 141 to 1,203 s each on 16 vCPUs (AMD EPYC, Intel Xeon).", "HSE06 single point, 4 runs (171 atoms): 728 to 1,085 s each on 16 vCPUs (AMD EPYC, Intel Xeon)."]}